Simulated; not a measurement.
{"formula": "Zr2Fe3Ga4", "space_group": "Fmmm", "property": "orbital make-up of the electronic states", "method": {"name": "r²SCAN, with Löwdin's projections of the states", "program": "our DFT code", "known_error": "In our tests on 61 crystals, our DFT code and VASP agreed within 0.05 eV on a centre and 1 point on a share nine times in ten, but another choice of orbitals often changes a share by 10 to 60% of itself, and typically moves a centre by 0.1 eV, or by 0.3 for an early metal's d and 0.7 for a metal's p."}, "notes": ["Our DFT code projects the states on free atoms' orbitals, made orthogonal by Löwdin's method, and our own script averages over energy, so counts and shares are approximate.", "A shell's centre is the mean energy of the middle 80% of its filled states, over all its element's atoms, and its marks are the means around their 10% and 90% points. Its count includes its share of the bonds, so a formally empty shell has one too.", "Energies are from the Fermi level, and states are counted down to −12 eV, or −17 for Zr 4d, Ga 4s and Ga 4p. A shell may have gaps between its marks, so its centre is a mean and needn't be a level. Weight in a distant band can pull a mark far out, and the centre too.", "Densities of states are of both spins, and are converged to about 5%, except beside narrow peaks and in dips. Those at the Fermi level are averaged over about 0.1 eV, so beside a steep edge they take in its tail.", "The rest of the states lies in shells that aren't named, such as most elements' outer s, or in no orbital, as between the atoms. Most metals' empty p shells aren't projected on, so their neighbours' counts and shares take in part of that weight.", "The remaining notes are on the crystal's structure and ground state.", "r²SCAN puts the magnetic metals Cr, Fe and Co too low in energy beside many of their compounds, so one that has been made can seem unstable, most of all where that element is among its competing phases.", "r²SCAN can give a metal moments that are too large, or that the real one lacks, and can choose the wrong order."], "values": {"filled_shells": {"Zr 4d": {"electrons_per_atom": 3.1, "centre_eV": -2.14, "lower_mark_eV": -5.8, "upper_mark_eV": -0.4}, "Fe 3d": {"electrons_per_atom": 6.7, "centre_eV": -2.54, "lower_mark_eV": -4.2, "upper_mark_eV": -0.9}, "Ga 4s": {"electrons_per_atom": 1.1, "centre_eV": -6.68, "lower_mark_eV": -9.8, "upper_mark_eV": -2.0}, "Ga 4p": {"electrons_per_atom": 2.3, "centre_eV": -3.46, "lower_mark_eV": -7.9, "upper_mark_eV": -0.7}}, "states_at_the_fermi_level_per_eV_per_atom": 0.34, "mean_states_per_eV_per_atom_in_ranges_from_the_fermi_level": {"−1.5 to 0 eV": 0.78, "−0.3 to 0 eV": 0.4, "0 to 0.3 eV": 0.37, "0 to 1.5 eV": 0.67}, "shares_at_the_fermi_level_percent": {"Zr 4d": 37, "Fe 3d": 28, "Ga 4p": 24, "Ga 4s": 4, "the rest": 7}, "states_at_the_fermi_level_per_eV_per_atom_of_its_element": {"Zr 4d": 0.57, "Fe 3d": 0.29, "Ga 4s": 0.027, "Ga 4p": 0.19}}, "structure": {"cell": {"a": 5.058, "b": 8.726, "c": 12.464}, "sites": [["Zr", "8i", 0, 0, 0.3736], ["Fe", "4a", 0, 0, 0], ["Fe", "8e", 0.25, 0.25, 0], ["Ga", "16m", 0, 0.1649, 0.1683]], "relaxed_in": "r²SCAN", "starting_structure": "a calculated one from the Alexandria database"}, "ground_state": {"method": "r²SCAN", "program": "our DFT code", "energy_above_hull_meV_per_atom": 64, "magnetic_order": "ferromagnetic"}, "notes_on_the_results": {"notes": ["Within 1.5 eV of the Fermi level the density of states, per eV and atom and averaged over about 0.1 eV, is highest (1.24) at −1.30 eV. Within 1.5 eV of the Fermi level it is lowest (0.34) at the Fermi level."]}, "run_times": {"this_property": ["Our DFT code, r²SCAN single point with density of states (9 atoms, 9×9×9 k-mesh, 16×16×16 k-mesh for the density of states, spin-polarised): 55 s on 16 vCPUs (AMD EPYC)."]}}